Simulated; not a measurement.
{"material": "amorphous SiO₂/largely crystalline HfO₂ with an oxide layer of 50% Lu and 50% Nb, at 3.6×10¹⁴ cations/cm²", "family": "thinner and thicker dipole layers between amorphous silica and largely crystalline hafnia", "design": {"dopant": "Lu", "codopant": "Nb", "share": 50, "cations": 4}, "added_cations_1e14_per_cm2": {"Lu": 1.81, "Nb": 1.81}, "method": "Learned potentials made this structure. NEP89 quenched the two films, and PET-MAD relaxed them, and then, with every mass set to 25 u, melted the middle of the stack at 5000 K, held it at 3200 K for 4.5 ps, cooled it to 1400 K in 9 ps and then to 100 K, and relaxed it. r²SCAN at 500 eV (PAW, Γ point, dipole correction) then relaxed it for up to 12 steps, towards 0.12 eV/Å. Atoms tagged 0 stayed where the potentials put them, and those tagged 2 moved as one body. The undoped stacks' and crystalline oxides' values were calculated beforehand in the DFT code, with the same PAW files. A threshold shift is the vacuum step of a blank, which is the same stack with a layer of HfO₂, less this stack's. The blank's layer has as many cations as this one. What HSE06 adds to the blank is taken from a blank with eight. No cell was tested for whether bonds still join the silica to the hafnia.", "check_against_measurements": "At this dose the method failed its check. With La, Al and Y, mean shifts from the blank were 0.165 V off, where predicting no shift gives 0.166, though the three came out in the measured order. From the stack with no layer, which wasn't the check's zero, they were 0.05 V off. The measured values were interpolated or scaled from other doses, and the other elements and quantities are unchecked at this one. No measured shift was compared for Lu. No measured shift was compared for Nb.", "limits": "There is no silicon channel, gate metal or fixed charge, and the layer was put at the interface by hand. The potentials have no explicit long-range electrostatics. PET-MAD's energies favour large dipoles more than r²SCAN's do, so it probably exaggerates differences between layers. The slab's free faces can set its gap. The melt's height is fixed by an assumed volume for each oxide, which the added thickness mostly repeats.", "note": "This is one small glass. Its step scatters from glass to glass by 0.6 to 1.2 V, depending on the layer, so only the mean of many is a prediction. A state's shares are as the DFT code divides it among the atoms, and another division would give other shares.", "zero_of_the_shifts": "The blank only adds HfO₂ to HfO₂, which should shift nothing, yet its vacuum step lies 0.21 ± 0.05 V from that of the stack with no layer, for an unknown cause. So the zero of these shifts is unsure by about that much, and those from the blank were mostly more negative than the measured ones. This layer's mean shift is negative from the blank and positive from the stack with no layer, so the calculation doesn't show which way it moves a threshold.", "threshold_shift_of_all_cells_V": {"mean": -0.045, "standard_error": 0.076, "cells": 127, "mean_from_the_stack_with_no_layer": 0.175}, "r2SCAN": {"vacuum_step_hafnia_less_silica_eV": -1.702, "slab_gap_eV": 4.023, "highest_filled_state_shares": {"Si": 0.0, "O": 0.95, "Hf": 0.05, "Nb": 0.0, "Lu": 0.0}, "lowest_empty_state_shares": {"Si": 0.01, "O": 0.34, "Hf": 0.05, "Nb": 0.59, "Lu": 0.01}, "threshold_shift_V": 0.258, "largest_force_left_eV_per_angstrom": 0.098, "dopants": {"Lu": {"effective_coordination_number": 5.19, "oxygen_bond_angstrom": 2.21, "share_of_its_oxygens_on_Si": 0.44, "share_of_its_oxygens_on_Hf": 0.78}, "Nb": {"effective_coordination_number": 4.58, "oxygen_bond_angstrom": 1.923, "share_of_its_oxygens_on_Si": 0.4, "share_of_its_oxygens_on_Hf": 0.6}}, "Si_O_Si_bridges": 43, "oxygens_on_one_Si": 10, "O_O_bonds": 0}, "structure_from_the_learned_potentials": {"cell_angstrom": [10.5, 10.5, 28.0], "elements": "Si O O O O O O Si O Si O O Si O Si Si O O O O O O O Si O Si Si Si O Si O O Si O Si O O O Si Si O O O O O O Si Si O O O O O O Si Si O O O O O Si Si O O O O Si O Si O Si Hf O O Hf O O Hf Hf Hf O O Hf O O Hf O O O O O O Hf Hf O O Hf O O O O O O O O Hf O O Hf O O Hf Hf O O Hf O O O O O O Hf O Hf O O O Hf O O O Hf Hf Hf Hf O O O O O Hf Hf O Nb O Nb O O O O O Lu O Lu", "tags": "111010101010111010011001010101100011111010010110000111001101001101000001211112221112221121212212111211121112221221221211222121111212212121212222111111111111", "positions_angstrom": [[8.456, 4.041, 11.64], [2.824, 10.222, 10.597], [3.719, 3.726, 13.434], [4.388, 4.452, 6.187], [3.916, 5.99, 12.381], [7.135, 4.186, 6.12], [3.996, 9.301, 15.529], [8.097, 5.47, 6.496], [8.545, 2.558, 12.36], [2.338, 1.19, 5.932], [6.644, 1.369, 9.872], [5.652, 2.505, 7.565], [5.863, 7.72, 9.691], [7.019, 6.609, 9.977], [9.111, 7.772, 13.799], [0.326, 8.301, 8.557], [8.973, 8.002, 12.22], [5.387, 7.601, 8.165], [7.51, 8.94, 7.098], [8.191, 10.297, 11.345], [1.826, 7.197, 15.189], [2.685, 3.723, 7.9], [7.8, 0.941, 7.689], [0.832, 3.377, 11.13], [9.202, 10.196, 5.543], [9.725, 2.344, 13.456], [0.176, 9.542, 5.874], [2.896, 4.797, 12.57], [9.549, 5.746, 5.795], [3.743, 0.938, 11.068], [0.342, 9.668, 11.478], [5.148, 8.707, 5.903], [6.307, 1.23, 8.336], [0.181, 9.492, 7.488], [1.783, 9.084, 10.97], [5.062, 8.259, 13.028], [9.519, 8.491, 9.593], [4.518, 7.601, 10.534], [7.317, 5.208, 9.21], [5.132, 10.328, 6.159], [9.83, 6.343, 14.161], [1.743, 5.409, 5.959], [5.978, 4.854, 8.401], [9.877, 8.856, 14.667], [0.517, 6.892, 7.766], [3.528, 1.924, 9.74], [4.002, 7.558, 12.054], [0.481, 6.482, 6.192], [0.49, 7.967, 5.407], [2.345, 2.781, 5.474], [3.814, 0.568, 5.614], [6.497, 9.169, 9.952], [1.582, 8.319, 9.558], [10.016, 4.328, 11.145], [2.765, 4.144, 6.329], [6.256, 7.944, 6.834], [7.627, 4.039, 10.26], [2.476, 8.142, 12.09], [8.501, 5.274, 8.071], [3.156, 1.389, 12.524], [6.557, 0.323, 5.496], [7.849, 10.387, 6.427], [6.659, 0.028, 10.787], [0.639, 2.527, 12.585], [1.267, 0.123, 5.302], [1.006, 2.555, 9.708], [5.297, 0.058, 7.785], [2.272, 2.344, 8.645], [1.971, 1.234, 7.515], [5.749, 4.013, 7.011], [7.004, 6.656, 6.216], [9.339, 9.13, 11.098], [9.952, 2.164, 22.263], [6.603, 8.955, 16.66], [7.204, 3.962, 19.107], [0.448, 5.64, 18.544], [1.613, 0.288, 19.066], [3.554, 3.913, 22.689], [2.112, 7.412, 21.168], [4.703, 5.661, 22.256], [3.232, 4.123, 17.318], [9.599, 9.535, 17.317], [4.291, 1.599, 15.302], [9.95, 5.664, 22.271], [5.952, 5.662, 20.671], [5.994, 0.411, 22.637], [1.072, 2.176, 18.616], [2.061, 4.025, 19.026], [8.803, 7.415, 22.698], [7.226, 0.395, 19.077], [8.806, 0.42, 22.698], [9.528, 3.543, 14.631], [8.804, 3.912, 22.693], [4.701, 9.159, 22.261], [0.565, 8.974, 18.597], [0.702, 9.157, 20.686], [5.027, 0.731, 17.86], [9.34, 3.207, 16.709], [2.163, 3.807, 15.516], [0.745, 3.915, 22.636], [6.921, 7.476, 18.883], [1.847, 5.718, 17.053], [10.099, 3.71, 18.529], [3.23, 9.16, 20.874], [1.552, 5.216, 13.372], [2.734, 2.131, 17.517], [3.147, 7.491, 16.892], [8.482, 2.165, 20.874], [0.746, 0.414, 22.636], [7.368, 7.414, 21.164], [10.467, 1.608, 17.01], [3.554, 7.412, 22.688], [9.953, 9.163, 22.273], [6.093, 5.525, 18.382], [8.481, 9.166, 20.887], [3.226, 5.662, 20.872], [0.092, 10.372, 15.695], [0.709, 2.163, 20.68], [4.015, 8.929, 18.062], [4.583, 6.762, 15.637], [0.7, 5.666, 20.684], [3.233, 2.161, 20.879], [5.995, 3.918, 22.636], [6.388, 2.178, 18.386], [3.555, 0.41, 22.692], [5.905, 9.401, 18.504], [1.822, 7.386, 18.955], [1.676, 9.299, 16.893], [9.937, 5.277, 16.504], [7.368, 0.415, 21.17], [9.792, 7.25, 18.556], [8.48, 5.665, 20.883], [5.994, 7.408, 22.632], [5.551, 8.242, 14.941], [7.365, 3.915, 21.164], [3.356, 0.212, 16.785], [4.701, 2.162, 22.268], [5.232, 0.362, 11.528], [5.955, 2.168, 20.686], [7.591, 2.458, 16.841], [0.744, 7.414, 22.646], [5.955, 9.158, 20.679], [2.116, 3.912, 21.163], [2.118, 0.411, 21.165], [7.768, 5.01, 12.7], [1.007, 5.609, 15.113], [7.651, 7.5, 14.568], [2.966, 2.161, 14.26], [9.682, 1.016, 14.323], [1.86, 0.811, 15.2], [4.16, 5.977, 18.021], [2.252, 4.17, 11.217], [5.126, 3.663, 17.68], [8.286, 7.698, 17.056], [7.219, 5.759, 16.734], [8.043, 5.277, 14.7]]}, "structure_after_r2SCAN": {"cell_angstrom": [10.5, 10.5, 28.0], "elements": "Si O O O O O O Si O Si O O Si O Si Si O O O O O O O Si O Si Si Si O Si O O Si O Si O O O Si Si O O O O O O Si Si O O O O O O Si Si O O O O O Si Si O O O O Si O Si O Si Hf O O Hf O O Hf Hf Hf O O Hf O O Hf O O O O O O Hf Hf O O Hf O O O O O O O O Hf O O Hf O O Hf Hf O O Hf O O O O O O Hf O Hf O O O Hf O O O Hf Hf Hf Hf O O O O O Hf Hf O Nb O Nb O O O O O Lu O Lu", "tags": "111010101010111010011001010101100011111010010110000111001101001101000001211112221112221121212212111211121112221221221211222121111212212121212222111111111111", "positions_angstrom": [[8.497, 3.994, 11.584], [2.846, 10.203, 10.546], [3.769, 3.694, 13.386], [4.388, 4.452, 6.187], [3.944, 5.986, 12.39], [7.135, 4.186, 6.12], [4.097, 9.283, 15.454], [8.097, 5.47, 6.496], [8.589, 2.511, 12.306], [2.338, 1.19, 5.932], [6.662, 1.344, 9.87], [5.652, 2.505, 7.565], [5.868, 7.697, 9.686], [7.019, 6.585, 9.983], [9.192, 7.704, 13.749], [0.326, 8.301, 8.557], [9.02, 7.952, 12.176], [5.387, 7.601, 8.165], [7.51, 8.94, 7.098], [8.195, 10.263, 11.358], [1.906, 7.135, 15.132], [2.685, 3.723, 7.9], [7.8, 0.941, 7.689], [0.868, 3.365, 11.106], [9.202, 10.196, 5.543], [9.764, 2.297, 13.405], [0.176, 9.542, 5.874], [2.942, 4.769, 12.53], [9.549, 5.746, 5.795], [3.764, 0.918, 11.022], [0.363, 9.666, 11.465], [5.148, 8.707, 5.903], [6.307, 1.23, 8.336], [0.181, 9.492, 7.488], [1.804, 9.077, 10.955], [5.126, 8.246, 12.969], [9.52, 8.498, 9.579], [4.51, 7.569, 10.507], [7.322, 5.193, 9.206], [5.132, 10.328, 6.159], [9.882, 6.267, 14.114], [1.743, 5.409, 5.959], [5.978, 4.854, 8.401], [9.998, 8.794, 14.571], [0.517, 6.892, 7.766], [3.544, 1.92, 9.712], [4.026, 7.548, 12.034], [0.481, 6.482, 6.192], [0.49, 7.967, 5.407], [2.345, 2.781, 5.474], [3.814, 0.568, 5.614], [6.507, 9.143, 9.947], [1.582, 8.298, 9.558], [10.052, 4.313, 11.121], [2.765, 4.144, 6.329], [6.256, 7.944, 6.834], [7.653, 3.996, 10.218], [2.512, 8.162, 12.091], [8.501, 5.274, 8.071], [3.166, 1.372, 12.467], [6.557, 0.323, 5.496], [7.849, 10.387, 6.427], [6.674, -0.0, 10.777], [0.679, 2.505, 12.553], [1.267, 0.123, 5.302], [1.01, 2.526, 9.7], [5.297, 0.058, 7.785], [2.272, 2.344, 8.645], [1.971, 1.234, 7.515], [5.749, 4.013, 7.011], [7.004, 6.656, 6.216], [9.361, 9.119, 11.086], [10.014, 2.078, 22.194], [6.693, 8.883, 16.614], [7.288, 3.873, 19.04], [0.521, 5.562, 18.483], [1.682, 0.208, 18.997], [3.616, 3.826, 22.621], [2.174, 7.325, 21.099], [4.765, 5.575, 22.187], [3.301, 4.046, 17.251], [9.685, 9.446, 17.239], [4.359, 1.594, 15.246], [10.013, 5.577, 22.203], [6.014, 5.576, 20.602], [6.056, 0.325, 22.568], [1.137, 2.093, 18.541], [2.134, 3.95, 18.958], [8.865, 7.328, 22.629], [7.296, 0.312, 19.012], [8.868, 0.334, 22.629], [9.564, 3.489, 14.577], [8.866, 3.826, 22.624], [4.763, 9.072, 22.193], [0.652, 8.897, 18.523], [0.764, 9.07, 20.617], [5.108, 0.653, 17.785], [9.398, 3.148, 16.655], [2.192, 3.748, 15.463], [0.808, 3.828, 22.567], [6.996, 7.388, 18.821], [1.921, 5.648, 16.997], [10.179, 3.637, 18.463], [3.292, 9.074, 20.805], [1.591, 5.168, 13.327], [2.795, 2.061, 17.455], [3.231, 7.423, 16.826], [8.544, 2.078, 20.805], [0.808, 0.327, 22.567], [7.43, 7.327, 21.096], [10.521, 1.544, 16.94], [3.616, 7.325, 22.62], [10.015, 9.076, 22.204], [6.159, 5.433, 18.326], [8.543, 9.079, 20.818], [3.288, 5.576, 20.804], [0.167, 10.311, 15.626], [0.771, 2.076, 20.612], [4.081, 8.867, 17.991], [4.691, 6.732, 15.568], [0.762, 5.58, 20.615], [3.295, 2.074, 20.81], [6.057, 3.832, 22.568], [6.464, 2.093, 18.317], [3.617, 0.323, 22.624], [5.971, 9.324, 18.437], [1.904, 7.31, 18.887], [1.753, 9.24, 16.82], [10.0, 5.226, 16.458], [7.431, 0.328, 21.101], [9.88, 7.176, 18.509], [8.542, 5.578, 20.814], [6.056, 7.322, 22.563], [5.638, 8.22, 14.877], [7.428, 3.828, 21.095], [3.435, 0.154, 16.716], [4.763, 2.075, 22.2], [5.246, 0.342, 11.51], [6.017, 2.082, 20.617], [7.659, 2.378, 16.766], [0.807, 7.328, 22.577], [6.017, 9.071, 20.61], [2.178, 3.825, 21.095], [2.18, 0.324, 21.096], [7.801, 4.963, 12.64], [1.069, 5.552, 15.079], [7.736, 7.446, 14.527], [3.016, 2.122, 14.21], [9.73, 0.962, 14.263], [1.929, 0.75, 15.131], [4.234, 5.901, 17.932], [2.29, 4.156, 11.176], [5.182, 3.579, 17.669], [8.368, 7.6, 17.009], [7.278, 5.66, 16.689], [8.061, 5.203, 14.632]]}, "run_times": ["melt and quench of 2 cells with the learned potential PET-MAD, 64 runs (156 atoms): 2,317 to 8,830 s each on 4 vCPUs (AMD EPYC, Intel Xeon).", "r²SCAN relaxation, 128 runs (156 atoms): 82 to 700 s each on 16 vCPUs (AMD EPYC, Intel Xeon).", "HSE06 single point, 4 runs (156 atoms): 394 to 645 s each on 16 vCPUs (AMD EPYC, Intel Xeon)."]}